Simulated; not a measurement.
{"formula": "Na4PuSb3Te8", "space_group": "R-3m", "property": "relaxed structure and formation energy", "method": {"name": "r²SCAN+rVV10", "program": "dft", "known_error": "On compounds of Pa to Cm in our tests, with or without rVV10, it missed over 50 measured formation enthalpies by 0.07 to 0.08 eV per atom and 147 volumes by 2.2% on average."}, "notes": ["A learned potential took the relaxation's first steps, and DFT finished it. No distortion of lower symmetry was looked for, except any that an order of spins or orbitals brings, so the crystal may be unstable against one.", "The values with spin–orbit coupling rest on a further run, with no atom moved and the spins started along c. All the others leave it out. With Pa to Cm we haven't tested the coupling's effect on the formation energy against measurement, and it can differ much between functionals and between programs.", "The hull is built from a list of measured and predicted phases of these elements, in the same method. Most of those were relaxed by a learned potential and then loosely by DFT, which in a few left the potential's cell as it was.", "In our tests the cohesive energies of Th to Cm missed by up to 1 eV per atom.", "The density takes Pu's mass number as 244.", "A label such as Na1 counts that element's sites, in the structure's order.", "The formation energy is relative to bcc Na, distorted δ-Pu (not its usual form, antiferromagnetic in r²SCAN+rVV10, unlike the real metal), rhombohedral Sb and trigonal Te.", "Our list of phases has no other structure of this formula, so none was compared.", "A partly filled 5f shell has several states in r²SCAN, and a calculation can end in one that is up to 0.1 eV per atom above the lowest, with another gap and another ranking of the magnetic orders.", "The moments on plutonium are the spins alone, without the orbital moment, which opposes the spin and is usually as large or larger. The real moments on plutonium, and their order, may be quite different, or they may vanish. With five 5f electrons plutonium's real moment is about 1 μB at most, and with six it is zero, so a larger spin here doesn't mean a larger real moment.", "Plutonium has no stable isotope, so this crystal is radioactive.", "With moments on an open 5f shell, the gap in r²SCAN+rVV10 was typically one to two thirds of HSE06's in our tests, both without spin–orbit coupling, which may narrow them.", "With spin–orbit coupling a gap in r²SCAN+rVV10 is usually too narrow, so it needn't be nearer the real one than the gap without.", "r²SCAN+rVV10 can choose the wrong magnetic order, or give one to a crystal that really has none."], "caution": "Some of these results are doubtful; see the notes after them.", "values": {"formation_energy_eV_per_atom": -0.733, "energy_above_hull_meV_per_atom": 7, "cohesive_energy_eV_per_atom": 3.02, "band_gap_eV": 0.79, "density_g_per_cm3": 5.67, "volume_Å3_per_atom": 31.5, "magnetic_order": "antiferromagnetic", "kind_of_order_is_decided_in_this_method": false, "net_moment_μB_per_formula_unit": 0.0, "formation_energy_with_spin_orbit_eV_per_atom": -0.718, "band_gap_with_spin_orbit_eV": 0.6, "dimensions_of_bonding": 3, "is_polar": false, "nearest_neighbours_Å": {"Sb–Te": 3.09, "Pu–Te": 3.13, "Na–Te": 3.19}, "neighbours": {"Na1": "6 Te at 3.19 Å [NaTe₆ octahedron, angles 86 to 94°]", "Na2": "6 Te at 3.23 Å [NaTe₆ octahedron, angles 86 to 94°]", "Pu": "6 Te at 3.13 Å [PuTe₆ octahedron]", "Sb": "6 Te at 3.09 Å [SbTe₆ octahedron]", "Te1": "3 Sb at 3.09 Å and 3 Na at 3.23 Å", "Te2": "2 Sb at 3.09 Å, 1 Pu at 3.13 Å and 3 Na (1 at 3.19 and 2 at 3.23 Å)"}, "lowest_mixture_of_other_formulas": [{"formula": "NaSbTe2", "space_group": "R-3m", "share_of_atoms": 0.75, "formation_energy_eV_per_atom": -0.532, "structure_is_from": "the Materials Project"}, {"formula": "NaPuTe2", "space_group": "R-3m", "share_of_atoms": 0.25, "formation_energy_eV_per_atom": -1.364, "structure_is_from": "Alexandria"}], "energy_above_that_mixture_meV_per_atom": 7}, "structure": {"cell": {"a": 8.829, "c": 22.4}, "sites": [["Na", "3a", 0, 0, 0], ["Na", "9e", 0.5, 0, 0], ["Pu", "3b", 0, 0, 0.5], ["Sb", "9d", 0.5, 0, 0.5], ["Te", "6c", 0, 0, 0.2446], ["Te", "18h", 0.1643, 0.8357, 0.0878]], "relaxed_in": "r²SCAN+rVV10", "before_relaxation": {"source": "a calculated one from the Alexandria database", "space_group": "R-3m", "cell": {"a": 8.909, "c": 22.779}, "sites": [["Na", "3a", 0, 0, 0], ["Na", "9e", 0.5, 0, 0], ["Pu", "3b", 0, 0, 0.5], ["Sb", "9d", 0.5, 0, 0.5], ["Te", "6c", 0, 0, 0.2434], ["Te", "18h", 0.1651, 0.8349, 0.0891]]}}, "notes_on_the_results": {"notes": ["Through its 6 Te, Na1 shares edges with 6 Na and 6 Sb, and corners with 6 Pu. Through its 6 Te, Na2 shares edges with 6 Na, 2 Pu and 4 Sb, and corners with 6 Sb. Through its 6 Te, Pu shares edges with 6 Na and 6 Sb, and corners with 6 Na. Through its 6 Te, Sb shares edges with 6 Na, 2 Pu and 4 Sb, and corners with 6 Na.", "The magnetic order is undecided, since the lowest states are too close to rank with confidence.", "In its magnetic order, a distortion shifts atoms by up to 0.01 Å, which is averaged out in the structure that is given.", "Whether the band gap is direct is left open, since the calculated cell, of 32 atoms, is nearly 8 copies of a smaller one, whose bands it folds together.", "Spin–orbit coupling changes the gap by at most a third, and on average narrows the direct gaps by under a third of the least one, so the bands are taken not to be inverted by it. Its band edges weren't searched for again with spin–orbit coupling, so its gap with that may be too wide."]}, "run_times": {"relaxation_and_ground_state": ["The learned potential PET-OMat, first guess at the structure, which DFT may not use (16 atoms): 10 s on 4 vCPUs (AMD EPYC).", "r²SCAN+rVV10 single point (16 atoms, 25 k-points, spin-polarised): 1.8 min on 4 vCPUs (Intel Xeon).", "r²SCAN+rVV10 single point, 7 runs (spin-polarised): from 26 s (16 atoms, 50 k-points, light settings) to 79 s (32 atoms, 32 k-points, light settings) on 16 vCPUs (Intel Xeon), summing to 6.2 min.", "r²SCAN+rVV10 single point, 2 runs (32 atoms, spin-polarised): 7.2 min (32 k-points, light settings) and 15 min (54 k-points) on 32 vCPUs (Intel Xeon).", "r²SCAN+rVV10 relaxation, 3 runs (spin-polarised): from 2.4 min (16 atoms, 50 k-points, 6 steps) to 30 min (32 atoms, 54 k-points, 4 steps) on 16 vCPUs (Intel Xeon), summing to 47 min.", "r²SCAN+rVV10 single point with band energies, 2 runs (32 atoms, 54 k-points, spin-polarised): 8.6 min (bands at 31 k-points) and 18 min (bands at 65 k-points) on 32 vCPUs (Intel Xeon).", "r²SCAN+rVV10 single point with band energies (32 atoms, 18 k-points, bands at 11 k-points, spin-polarised): 6.2 min on 16 vCPUs (Intel Xeon).", "r²SCAN+rVV10+SOC single point with band energies (32 atoms, 18 k-points, bands at 11 k-points): 60 min on 16 vCPUs (Intel Xeon).", "Together these used 58 vCPU-hours."]}}